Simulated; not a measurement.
{"formula": "RhPd5In6", "space_group": "Cmmm", "property": "plasma frequency and Fermi velocity", "method": {"name": "r²SCAN", "program": "The DFT code and BoltzTraP2 26.3.1", "known_error": "In our tests on 28 metals, its plasma frequencies missed the measured ones by 13% in the median and were mostly too high, most of all in the magnets Fe and FeSn, at 1.7 and 2.6 times the measured."}, "notes": ["BoltzTraP2 interpolated the bands from 15675 irreducible k-points. The sums over the Fermi surface are at 300 K, without spin–orbit coupling. The plasma frequency is Drude's, unscreened. All electrons are taken to have one mean free path λ, which isn't calculated. Correlations that make electrons heavier are left out."], "values": {"plasma_frequency_eV": 6.49, "rms_fermi_velocity_1e5_m_per_s": 8.84, "resistivity_times_mean_free_path_1e-16_ohm_m2": 10.6, "lowest_plasma_frequency_eV": 6.23, "highest_plasma_frequency_eV": 6.67, "resistivity_times_mean_free_path_along_best_axis_1e-16_ohm_m2": 10.1, "resistivity_times_mean_free_path_along_worst_axis_1e-16_ohm_m2": 11.6}, "structure": {"cell": {"a": 4.607, "b": 13.851, "c": 6.496}, "sites": [["Rh", "2a", 0, 0, 0], ["Pd", "2d", 0, 0, 0.5], ["Pd", "4i", 0, 0.3314, 0], ["Pd", "4j", 0, 0.3309, 0.5], ["In", "4l", 0, 0.5, 0.2466], ["In", "8n", 0, 0.1645, 0.2483]], "relaxed_in": "r²SCAN", "starting_structure": "a calculated one from the Alexandria database"}, "ground_state": {"method": "r²SCAN", "program": "dft", "energy_above_hull_meV_per_atom": 15, "magnetic_order": "none"}, "notes_on_the_results": {"notes": ["The plasma frequency is 6.67 eV along a, 6.56 along c and 6.23 along b, with a root mean square of 6.49. On their own k-mesh, these sums have 0.36 states per eV and atom at the Fermi level.", "The resistivity times λ is 10.1 × 10⁻¹⁶ Ω m² along c, 10.2 along a and 11.6 along b, with a harmonic mean of 10.6.", "The remaining notes are on the crystal's structure and ground state.", "The crystal's relaxation began in space group P2/m with 12 atoms in the primitive cell, and ended within 0.03 Å of the higher symmetry of space group Cmmm."]}, "run_times": {"this_property": ["r²SCAN single point with band energies, 31 runs (12 atoms, 216 k-points): from 17 s (bands at 108 k-points) to 50 s (bands at 1,045 k-points) on 16 vCPUs, summing to 19 min.", "BoltzTraP2, band interpolation and Boltzmann transport, 4 runs (12 atoms, 8 bands): from 10 s (108 irreducible k-points) to 25 s (2,072 irreducible k-points) on 4 vCPUs (Intel Xeon), summing to 58 s.", "BoltzTraP2, band interpolation and Boltzmann transport, 2 runs (12 atoms, 8 bands): 1.9 min (5,597 irreducible k-points) and 15 min (15,675 irreducible k-points) on 32 vCPUs (AMD EPYC).", "Together these used 14 vCPU-hours."]}}